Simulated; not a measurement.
{"formula": "Li4Lu2O5", "space_group": "Cmmm", "property": "effective masses", "method": {"name": "r²SCAN without spin–orbit coupling or phonons, as the bare bands' conductivity masses, averaged over each edge's carriers at 300 K", "program": "The DFT code and BoltzTraP2 26.3.1", "known_error": "In our tests against HSE06 with spin–orbit coupling, r²SCAN's mean masses were 8% off for the electrons of 12 semiconductors and 13% off for the holes of nine, which were mostly too light."}, "notes": ["A carrier's mass is the harmonic mean over directions.", "The distance to the next band is the least at one k-point, among the states within 0.1 eV of the edge.", "r²SCAN puts lutetium's filled 4f level too high, so it may form the valence top here or mix into it, where a real crystal's doesn't.", "The remaining notes are on the crystal's structure and ground state.", "The gap in r²SCAN is typically 20 to 30% too narrow, by our tests."], "structure": {"cell": {"a": 4.383, "b": 13.327, "c": 4.383}, "sites": [["Li", "2a", 0, 0, 0], ["Li", "2c", 0.5, 0, 0.5], ["Li", "4i", 0, 0.3116, 0], ["Lu", "4j", 0, 0.1585, 0.5], ["O", "2d", 0, 0, 0.5], ["O", "4i", 0, 0.1574, 0], ["O", "4j", 0, 0.3327, 0.5]], "relaxed_in": "r²SCAN", "starting_structure": "a calculated one from the Open Quantum Materials Database"}, "values": {"electron_mass_mₑ": 0.7, "electron_masses_by_direction_mₑ": {"along b": 0.66, "along a": 0.68, "along c": 0.75}, "electron_density_of_states_mass_mₑ": 0.67, "effective_density_of_conduction_states_at_300_K_per_cm3": 1.4e+19, "conduction_bottom_at": "Γ", "distance_to_the_next_conduction_band_eV": 1.59, "hole_mass_mₑ": 0.92, "hole_masses_by_direction_mₑ": {"along c": 0.35, "along a": 3.3, "along b": 8.4}, "hole_density_of_states_mass_mₑ": 2.0, "effective_density_of_valence_states_at_300_K_per_cm3": 7e+19, "valence_top_at": "Γ", "distance_to_the_next_valence_band_eV": 0.06}, "ground_state": {"method": "r²SCAN", "program": "dft", "energy_above_hull_meV_per_atom": 57, "magnetic_order": "none"}, "run_times": {"this_property": ["r²SCAN single point with band energies (11 atoms, 64 k-points, bands at 84 k-points): 9 s on 4 vCPUs (Intel Xeon).", "r²SCAN single point with band energies, 4 runs (11 atoms, 64 k-points): from 6 s (bands at 320 k-points) to 14 s (bands at 252 k-points) on 16 vCPUs (Intel Xeon), summing to 41 s.", "BoltzTraP2, band interpolation and Boltzmann transport (11 atoms, 5 bands, 581 irreducible k-points): 7 s on 4 vCPUs (Intel Xeon).", "Together these used 12 vCPU-minutes."]}}